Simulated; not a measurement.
{"formula": "Zr2TaB6", "space_group": "P6/mmm", "property": "orbital make-up of the electronic states", "method": {"name": "r²SCAN, with Löwdin's projections of the states", "program": "our DFT code", "known_error": "In our tests on 61 crystals, our DFT code and VASP agreed within 0.05 eV on a centre and 1 point on a share nine times in ten, but another choice of orbitals often changes a share by 10 to 60% of itself, and typically moves a centre by 0.1 eV, or by 0.3 for an early metal's d and 0.7 for a metal's p."}, "notes": ["Our DFT code projects the states on free atoms' orbitals, made orthogonal by Löwdin's method, and our own script averages over energy, so counts and shares are approximate.", "A shell's centre is the mean energy of the middle 80% of its filled states, over all its element's atoms, and its marks are the means around their 10% and 90% points. Its count includes its share of the bonds, so a formally empty shell has one too.", "Energies are from the Fermi level, and states are counted down to −17 eV. A shell may have gaps between its marks, so its centre is a mean and needn't be a level. Weight in a distant band can pull a mark far out, and the centre too.", "Densities of states are of both spins, and are converged to about 5%, except beside narrow peaks and in dips. Those at the Fermi level are averaged over about 0.1 eV, so beside a steep edge they take in its tail.", "The rest of the states lies in shells that aren't named, such as most elements' outer s, or in no orbital, as between the atoms. Most metals' empty p shells aren't projected on, so their neighbours' counts and shares take in part of that weight.", "These states are calculated without spin–orbit coupling, which would split Ta 5d."], "structure": {"cell": {"a": 5.436, "c": 3.463}, "sites": [["Zr", "2c", "1/3", "2/3", 0], ["Ta", "1a", 0, 0, 0], ["B", "6k", 0.3297, 0, 0.5]], "relaxed_in": "r²SCAN", "starting_structure": "a calculated one from the Alexandria database"}, "values": {"filled_shells": {"Zr 4d": {"electrons_per_atom": 3.0, "centre_eV": -4.36, "lower_mark_eV": -9.8, "upper_mark_eV": -1.3}, "Ta 5d": {"electrons_per_atom": 3.8, "centre_eV": -4.4, "lower_mark_eV": -9.7, "upper_mark_eV": -1.3}, "B 2p": {"electrons_per_atom": 2.5, "centre_eV": -5.67, "lower_mark_eV": -10.2, "upper_mark_eV": -3.1}}, "states_at_the_fermi_level_per_eV_per_atom": 0.2, "mean_states_per_eV_per_atom_in_ranges_from_the_fermi_level": {"−1.5 to 0 eV": 0.11, "−0.3 to 0 eV": 0.18, "0 to 0.3 eV": 0.23, "0 to 1.5 eV": 0.32}, "shares_at_the_fermi_level_percent": {"Zr 4d": 42, "Ta 5d": 30, "B 2p": 25, "the rest": 3}, "states_at_the_fermi_level_per_eV_per_atom_of_its_element": {"Zr 4d": 0.38, "Ta 5d": 0.53, "B 2p": 0.076}}, "ground_state": {"method": "r²SCAN", "program": "our DFT code", "energy_above_hull_meV_per_atom": 13, "magnetic_order": "none"}, "notes_on_the_results": {"notes": ["Within 1.5 eV of the Fermi level the density of states, per eV and atom and averaged over about 0.1 eV, is highest (0.41) at +1.00 eV. Within 1.5 eV of the Fermi level it is lowest (0.049) at −1.10 eV."]}, "run_times": {"this_property": ["Our DFT code, r²SCAN single point with density of states (9 atoms, 640 k-points, 3,724-point k-mesh for the density of states): 20 s on 4 vCPUs (AMD EPYC)."]}}